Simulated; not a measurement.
{"material": "amorphous La₂Si₂O₇", "defect": "interstitial N", "method": "These results are calculated by density functional theory, in the hybrid HSE06 unless a key names another functional. The film is modelled by 6 periodic cells, with no surface, which were chosen from 8 for a low energy, a wide gap and few dangling bonds. First the learned potential PET-MAD-S 1.6 quenched them from the melt at about 70 K/ps, with springs to keep hot anions from pairing. r²SCAN then aged each by keeping whichever of over 100 local disturbances lowered it, and r²SCAN+rVV10 relaxed it to zero stress. Plain r²SCAN then relaxed its atoms once more. Each site is a random hollow of a cell. The film only relaxes about the defect, and isn't melted or annealed with it, so an impurity that was there during growth may be bonded otherwise. The search can move the defect by a bond or more, and to another place at each charge. Our plane-wave PAW DFT code relaxed each charge at fixed volume and spin, first in r²SCAN (500 eV) from distorted starts and from the neighbouring charges' structures, and then in HSE06 (450 eV) from the best of those, at Γ. Spin–orbit coupling and zero-point motion are left out. Charged cells have Kumagai and Oba's correction, and vertical levels that of Gake et al., both in our own code, with the film's dielectric constants from perturbation theory in r²SCAN, at Γ in one to three of its cells.", "known_error": "In our tests, mostly on vacancies, H and main-group guests in oxides and nitrides, a site's thermodynamic level in HSE06 moved by 0.05 eV in VASP at the same structures (root mean square), by 0.2 in a cell four times as large, and by 0.2 with 60% more starts, which moved a mean of six sites by 0.1. Most hardly moved, and a few by 1 eV or more. Those starts moved HSE06's vertical levels by 0.4 eV, and formation energies in both HSE06 and r²SCAN by 0.2, apart from two sites in Si₃N₄. Where we compared them, HSE06's gaps of such cells lay from about 1.5 eV under measured ones (SiO₂ and AlN) to about 1 over (Nb₂O₅), so whether a level near an edge is in a real film's gap isn't settled.", "check_against_measurements": "In HSE06, eleven vertical levels in amorphous oxides were 0.9 eV from measured absorption, photoemission and detrapping energies (root mean square), which misses our bar of 0.6, though an absorption also has the attraction that these leave out. The error in a change was 1.2 eV, against 2.1 for predicting none. HSE06's thermodynamic levels in two silicate glasses failed against redox potentials in melts: under 80% of pairs were in order, and changes were worse than predicting none. A melt compensates each charge and these cells don't, and the errors follow the defect's charge, by about 1 eV for each unit.", "definitions": "A level is the Fermi level at which two relaxed charges are equal in energy, whatever barrier lies between them. A vertical level keeps the atoms of its first charge, and has no attraction between electron and hole. Each method's edges are its own highest filled and lowest empty levels of the same cell with nothing added. They can be tail states, and they and the film's own traps can lie on the miscoordinated atoms that a fast quench leaves. U is the level at which a charge gains an electron less that at which it loses one. It is given only at sites where every carrier is on or beside the defect, so its mean needn't be the difference of the mean levels. A carrier counts as spread if under about half of it lies in a sphere of 15 atoms' volume. So small a cell can't hold a shallow, hydrogen-like state. A state with no unpaired electron is spin-restricted. Each method has its own state of each charge, which is the lowest that it found, except that one with a spread carrier has to be 0.7 eV lower to count, and one with a carrier trapped elsewhere 0.5 eV. Charges that weren't tried can be lower, as the film itself can trap further carriers. A bond is any contact within 0.45 Å of the covalent radii's sum that no third atom bridges at over 80°. Formation energies have the Fermi level at the method's own valence edge, and exchange atoms with N₂ molecules. They leave out what the glass itself gained, where undoing the defect shows a gain. An atom's spin or share is that in its Voronoi cell.", "charges_tried": ["+1", "0", "−1", "−2", "−3"], "site": "2 of 6", "place_angstrom": [8.02, 0.44, 10.12], "the_host_cells_atoms_by_number_of_bonds_in_r2scan": {"La": {"6": 3, "7": 6, "8": 11}, "O": {"2": 3, "3": 46, "4": 21}, "Si": {"4": 20}}, "structure_before_relaxing_made_from_the_r2scan_host": {"lattice_angstrom": [[11.827, -0.189, -0.436], [-0.199, 11.083, 0.387], [-0.418, 0.364, 11.994]], "positions_angstrom": {"La1": [1.03, 6.84, 3.81], "La2": [10.43, 5.67, 6.01], "La3": [8.43, 5.66, 9.57], "La4": [3.99, 1.27, 1.88], "La5": [2.91, 9.39, 6.31], "La6": [5.82, 4.3, 0.14], "La7": [7.05, 10.59, 5.03], "La8": [8.84, 6.11, 2.24], "La9": [1.8, 6.75, 9.69], "La10": [2.69, 10.22, 9.88], "La11": [7.77, 9.98, 1.3], "La12": [11.55, 1.12, 1.29], "La13": [2.99, 3.25, 8.86], "La14": [9.23, 2.0, 6.92], "La15": [5.1, 6.84, 8.0], "La16": [2.03, 3.06, 4.61], "La17": [10.99, 10.38, 5.57], "La18": [5.8, 3.87, 4.61], "La19": [10.89, 8.59, 11.68], "La20": [8.29, 9.49, 8.28], "O21": [2.77, 7.09, 5.68], "O22": [8.95, 10.99, 6.29], "O23": [1.11, 5.15, 5.8], "O24": [4.07, 0.0, 7.26], "O25": [2.17, 2.31, 6.85], "O26": [2.13, 4.99, 2.81], "O27": [11.23, 2.18, 9.66], "O28": [1.05, 8.43, 1.99], "O29": [6.11, 4.75, 8.75], "O30": [0.45, 8.97, 9.79], "O31": [10.27, 4.05, 8.0], "O32": [6.45, 2.63, 1.75], "O33": [5.21, 0.39, 9.42], "O34": [1.73, 1.18, 9.04], "O35": [5.89, 10.26, 2.7], "O36": [4.79, 6.58, 1.01], "O37": [1.58, 9.41, 4.34], "O38": [9.56, 0.3, 8.83], "O39": [3.09, 4.09, 12.76], "O40": [-0.1, 6.92, 8.24], "O41": [9.83, 8.36, 1.66], "O42": [7.16, 8.4, 6.33], "O43": [2.78, 8.4, 11.36], "O44": [4.95, 7.71, 3.37], "O45": [5.21, 2.36, 7.78], "O46": [7.23, 3.42, 6.64], "O47": [10.95, 10.37, 3.06], "O48": [11.35, 2.41, 3.29], "O49": [6.78, 0.2, 7.2], "O50": [1.0, 4.36, 9.55], "O51": [6.89, 7.72, 9.32], "O52": [4.47, 0.16, -0.29], "O53": [9.88, 7.75, 9.54], "O54": [4.22, 6.35, 10.51], "O55": [8.41, 6.4, 4.69], "O56": [9.17, 1.73, 11.07], "O57": [7.08, 7.73, 1.85], "O58": [10.85, 7.92, 4.13], "O59": [8.65, 9.45, 3.68], "O60": [6.31, 5.38, 2.65], "O61": [6.08, 6.04, 5.99], "O62": [8.91, 3.49, 2.67], "O63": [4.16, 2.32, 3.9], "O64": [11.52, 1.29, 6.61], "O65": [6.67, 1.3, 11.32], "O66": [3.29, 8.36, 8.47], "O67": [7.57, 3.89, 11.29], "O68": [4.69, 9.82, 4.89], "O69": [1.9, 2.44, 2.27], "O70": [10.53, 5.81, 0.51], "O71": [3.0, 5.49, 7.84], "O72": [7.98, 9.22, 11.2], "O73": [10.54, 4.64, 10.42], "O74": [7.57, 2.56, 9.08], "O75": [4.69, 2.82, 10.55], "O76": [8.45, 6.34, 7.27], "O77": [5.42, 8.64, 11.3], "O78": [10.81, 5.09, 3.42], "O79": [3.41, 9.66, 2.52], "O80": [0.43, 6.75, 11.61], "O81": [10.78, 11.03, 11.55], "O82": [7.37, 1.86, 4.06], "O83": [1.22, 10.73, 7.26], "O84": [10.42, 8.93, 7.3], "O85": [7.2, 6.57, 11.58], "O86": [9.87, 3.5, 5.2], "O87": [1.48, 11.13, 2.13], "O88": [0.69, 4.02, 0.8], "O89": [3.65, 4.54, 5.53], "O90": [8.69, 1.0, 1.83], "Si91": [10.1, 8.98, 3.14], "Si92": [1.76, 9.68, 2.75], "Si93": [4.15, 7.63, 11.54], "Si94": [7.51, 6.82, 5.98], "Si95": [6.5, 3.36, 8.05], "Si96": [2.63, 5.58, 6.24], "Si97": [6.91, 8.04, 10.94], "Si98": [-0.56, 5.61, 12.13], "Si99": [1.21, 1.16, 7.49], "Si100": [10.27, 0.93, 10.11], "Si101": [11.28, 3.74, 9.22], "Si102": [10.29, 3.56, 3.65], "Si103": [7.83, 2.18, 2.52], "Si104": [4.75, 9.32, 3.36], "Si105": [7.74, 2.42, 10.74], "Si106": [2.14, 3.92, 1.61], "Si107": [5.8, 6.87, 2.28], "Si108": [11.1, 8.06, 8.48], "Si109": [5.38, 0.68, 7.8], "Si110": [5.1, 1.28, 10.8], "N111": [8.02, 0.44, 10.12]}}, "gap_in_hse06_ev": 5.89, "gap_in_r2scan_ev": 4.62, "levels": [{"charges": "+1/0", "above_valence_edge_in_hse06_ev": 1.85, "below_conduction_edge_in_hse06_ev": 4.05, "above_valence_edge_in_r2scan_ev": 1.05}, {"charges": "0/−1", "above_valence_edge_in_hse06_ev": 2.71, "below_conduction_edge_in_hse06_ev": 3.18, "above_valence_edge_in_r2scan_ev": 1.76}, {"charges": "−1/−2", "above_valence_edge_in_hse06_ev": 3.43, "below_conduction_edge_in_hse06_ev": 2.46, "above_valence_edge_in_r2scan_ev": 2.24}, {"charges": "−2/−3", "above_valence_edge_in_hse06_ev": 2.03, "below_conduction_edge_in_hse06_ev": 3.86, "above_valence_edge_in_r2scan_ev": 1.22}, {"charges": "−1/−3", "above_valence_edge_in_hse06_ev": 2.73, "below_conduction_edge_in_hse06_ev": 3.16, "above_valence_edge_in_r2scan_ev": 1.73}], "vertical_levels": [{"from_charge": "0", "to_charge": "+1", "above_valence_edge_in_hse06_ev": -0.53, "below_conduction_edge_in_hse06_ev": 6.42, "notes_on_hse06": ["Here it lies within the valence band."]}, {"from_charge": "0", "to_charge": "−1", "above_valence_edge_in_hse06_ev": 4.36, "below_conduction_edge_in_hse06_ev": 1.53}, {"from_charge": "−1", "to_charge": "0", "above_valence_edge_in_hse06_ev": 0.93, "below_conduction_edge_in_hse06_ev": 4.96}, {"from_charge": "−2", "to_charge": "−3", "above_valence_edge_in_hse06_ev": 3.61, "below_conduction_edge_in_hse06_ev": 2.28}, {"from_charge": "−3", "to_charge": "−2", "above_valence_edge_in_hse06_ev": 0.63, "below_conduction_edge_in_hse06_ev": 5.26}], "u_by_charge_in_hse06_ev": {"0": 0.86, "−1": 0.72, "−2": -1.4}, "gained_by_the_glass_itself_in_hse06_ev": 0.04, "states_in_hse06": [{"charge": "+1", "unpaired_electrons": 0, "carriers": "on or beside the defect", "lowest_of_the_charges_tried_at_fermi_levels": "below 1.85 eV", "formation_energy_in_hse06_ev": 2.26, "formation_energy_in_r2scan_ev": 3.0, "correction_included_in_hse06_ev": 0.19, "bonds_of_the_added_N": "O at 1.36, O at 1.50, Si at 1.79 Å", "new_bonds_between_anions": ["O57–N111 at 1.50 Å", "O85–N111 at 1.36 Å"], "other_minima": [{"uncorrected_energy_over_this_in_hse06_ev": 0.52, "unpaired_electrons": 0}, {"uncorrected_energy_over_this_in_hse06_ev": 0.54, "unpaired_electrons": 2}, {"uncorrected_energy_over_this_in_hse06_ev": 0.89, "unpaired_electrons": 0}], "unpaired_electrons_tried_in_either_method": [0, 2], "starts": {"HSE06": 4, "r²SCAN": 33}, "largest_force_ev_per_angstrom": 0.047, "relaxed_positions_of_atoms_that_moved_over_0.15_angstrom": {"La2": [10.39, 5.58, 6.15], "La8": [9.02, 6.21, 2.41], "La11": [7.86, 10.32, 1.22], "La19": [11.11, 8.64, 11.71], "O27": [11.21, 2.23, 9.87], "O31": [10.18, 3.99, 8.12], "O35": [5.93, 10.39, 2.61], "O40": [-0.26, 6.85, 8.37], "O41": [9.83, 8.74, 1.43], "O43": [2.63, 8.33, 11.34], "O44": [5.25, 7.84, 3.26], "O47": [10.95, 10.48, 3.16], "O51": [6.89, 7.66, 9.52], "O53": [9.81, 7.86, 9.66], "O56": [9.03, 1.57, 11.04], "O57": [7.08, 7.7, 1.46], "O58": [10.73, 7.87, 3.77], "O59": [8.58, 9.49, 3.53], "O65": [6.53, 1.43, 11.35], "O70": [10.7, 5.89, 0.7], "O72": [7.52, 9.86, 10.86], "O75": [4.55, 2.86, 10.49], "O77": [5.14, 8.72, 11.2], "O85": [7.16, 6.21, 12.06], "O90": [8.78, 1.17, 1.81], "Si91": [10.07, 9.13, 2.98], "Si93": [4.01, 7.57, 11.51], "Si97": [6.71, 8.51, 10.88], "Si104": [4.85, 9.41, 3.29], "N111": [7.57, -3.54, 11.85]}}, {"charge": "0", "unpaired_electrons": 1, "carriers": "on or beside the defect", "lowest_of_the_charges_tried_at_fermi_levels": "above 1.85 eV and below 2.71 eV", "formation_energy_in_hse06_ev": 4.11, "formation_energy_in_r2scan_ev": 4.05, "bonds_of_the_added_N": "O at 1.30, Si at 1.75, Si at 1.78 Å", "new_bonds_between_anions": ["O56–N111 at 1.30 Å"], "atoms_with_most_spin": [{"atom": "O56", "spin": 0.48, "from_the_added_atom_angstrom": 1.3, "bonds": "N at 1.30, La at 2.49 Å"}, {"atom": "N111", "spin": 0.44}], "other_minima": [{"uncorrected_energy_over_this_in_hse06_ev": 0.11, "unpaired_electrons": 1}, {"uncorrected_energy_over_this_in_hse06_ev": 0.18, "unpaired_electrons": 1}], "unpaired_electrons_tried_in_either_method": [1, 3], "starts": {"HSE06": 4, "r²SCAN": 32}, "largest_force_ev_per_angstrom": 0.02, "relaxed_positions_of_atoms_that_moved_over_0.15_angstrom": {"La1": [0.85, 6.62, 3.36], "La4": [4.13, 1.21, 2.01], "La8": [8.96, 6.05, 2.35], "La12": [11.82, 0.87, 1.49], "La14": [9.19, 2.05, 7.09], "La17": [10.77, 10.63, 5.53], "La19": [10.79, 8.68, 11.58], "O21": [3.46, 7.13, 6.08], "O22": [8.77, 11.12, 6.39], "O23": [1.31, 5.54, 5.62], "O25": [1.97, 2.54, 6.85], "O26": [2.34, 4.9, 2.79], "O28": [0.98, 8.55, 1.77], "O31": [10.24, 4.16, 8.1], "O37": [1.75, 8.72, 4.22], "O39": [3.28, 3.91, 12.81], "O40": [-0.06, 7.03, 8.12], "O41": [9.75, 8.62, 1.53], "O44": [5.16, 7.59, 3.49], "O47": [11.18, 10.12, 3.22], "O48": [11.27, 2.08, 3.48], "O49": [6.63, 0.08, 7.24], "O56": [9.74, 2.49, 12.11], "O57": [7.21, 7.65, 1.89], "O58": [10.68, 7.5, 3.68], "O59": [8.8, 9.46, 3.87], "O62": [8.89, 3.31, 2.77], "O64": [11.4, 1.32, 6.75], "O68": [4.54, 9.83, 4.81], "O70": [10.89, 5.86, 0.83], "O78": [10.89, 4.79, 3.46], "O79": [3.5, 9.23, 2.34], "O80": [0.32, 6.92, 11.44], "O81": [10.96, 11.14, 11.59], "O82": [7.19, 1.78, 4.06], "O83": [1.15, 11.0, 6.83], "O85": [7.4, 6.62, 11.51], "O87": [1.82, 11.02, 2.7], "O88": [1.03, 4.21, 0.63], "O90": [8.53, 0.79, 1.96], "Si92": [1.92, 9.42, 2.76], "Si96": [2.81, 5.68, 6.24], "Si98": [-0.43, 5.71, 12.14], "Si102": [10.25, 3.32, 3.74], "Si104": [4.75, 9.16, 3.36], "Si105": [7.6, 2.46, 10.69], "Si106": [2.31, 3.86, 1.57], "N111": [9.2, 1.88, 11.1]}}, {"charge": "−1", "unpaired_electrons": 0, "carriers": "on or beside the defect", "lowest_of_the_charges_tried_at_fermi_levels": "above 2.71 eV and below 2.73 eV", "formation_energy_in_hse06_ev": 6.82, "formation_energy_in_r2scan_ev": 5.81, "correction_included_in_hse06_ev": 0.04, "bonds_of_the_added_N": "O at 1.44, Si at 1.71, Si at 1.73, La at 3.16 Å", "new_bonds_between_anions": ["O56–N111 at 1.44 Å"], "other_minima": [{"uncorrected_energy_over_this_in_hse06_ev": 0.06, "unpaired_electrons": 0}], "unpaired_electrons_tried_in_either_method": [0, 2], "starts": {"HSE06": 3, "r²SCAN": 42}, "largest_force_ev_per_angstrom": 0.02, "relaxed_positions_of_atoms_that_moved_over_0.15_angstrom": {"La1": [0.85, 6.64, 3.34], "La4": [4.12, 1.25, 2.01], "La8": [8.97, 6.02, 2.37], "La12": [11.8, 0.89, 1.44], "La14": [9.24, 2.04, 7.18], "La17": [10.76, 10.67, 5.5], "La19": [10.79, 8.75, 11.54], "O21": [3.46, 7.14, 6.08], "O22": [8.76, 11.16, 6.37], "O23": [1.3, 5.56, 5.61], "O25": [2.0, 2.51, 6.82], "O26": [2.36, 4.93, 2.8], "O27": [11.05, 2.27, 9.54], "O28": [0.97, 8.59, 1.77], "O30": [0.45, 9.08, 9.66], "O31": [10.21, 4.25, 8.1], "O33": [5.05, 0.41, 9.44], "O37": [1.76, 8.71, 4.21], "O38": [9.6, 0.2, 8.94], "O39": [3.33, 3.95, 12.84], "O40": [-0.06, 7.04, 8.1], "O41": [9.78, 8.79, 1.49], "O44": [5.24, 7.62, 3.47], "O47": [11.24, 10.12, 3.24], "O48": [11.29, 2.07, 3.53], "O49": [6.62, 0.07, 7.26], "O52": [4.31, 0.27, -0.29], "O53": [9.88, 7.83, 9.39], "O56": [9.9, 2.32, 12.14], "O57": [7.27, 7.67, 1.84], "O58": [10.65, 7.48, 3.57], "O59": [8.86, 9.45, 3.91], "O60": [6.47, 5.33, 2.63], "O62": [8.89, 3.3, 2.82], "O64": [11.42, 1.33, 6.73], "O65": [6.52, 1.31, 11.33], "O68": [4.56, 9.86, 4.76], "O70": [10.91, 5.86, 0.86], "O73": [10.52, 4.74, 10.56], "O76": [8.58, 6.4, 7.22], "O78": [10.9, 4.77, 3.49], "O79": [3.5, 9.16, 2.32], "O80": [0.28, 6.97, 11.42], "O81": [11.1, 11.13, 11.48], "O82": [7.11, 1.87, 4.13], "O83": [1.15, 10.97, 6.85], "O84": [10.42, 9.05, 7.17], "O85": [7.34, 6.58, 11.48], "O86": [9.86, 3.41, 5.34], "O87": [1.89, 11.03, 2.73], "O88": [1.11, 4.31, 0.59], "O90": [8.43, 0.74, 2.17], "Si92": [1.93, 9.43, 2.76], "Si96": [2.79, 5.7, 6.24], "Si98": [-0.43, 5.74, 12.13], "Si101": [11.22, 3.86, 9.32], "Si102": [10.27, 3.3, 3.78], "Si103": [7.72, 2.09, 2.64], "Si104": [4.77, 9.17, 3.31], "Si106": [2.35, 3.9, 1.56], "Si107": [5.98, 6.83, 2.28], "Si108": [11.1, 8.17, 8.34], "N111": [9.1, 1.55, 11.24]}}, {"charge": "−2", "unpaired_electrons": 1, "carriers": "on or beside the defect", "formation_energy_in_hse06_ev": 10.25, "formation_energy_in_r2scan_ev": 8.05, "correction_included_in_hse06_ev": 0.22, "bonds_of_the_added_N": "Si at 1.72, Si at 1.74, La at 2.71 Å", "atoms_with_most_spin": [{"atom": "N111", "spin": 0.8}, {"atom": "O65", "spin": 0.11, "from_the_added_atom_angstrom": 2.5, "bonds": "Si at 1.61, La at 2.46, La at 2.56 Å"}], "other_minima": [{"uncorrected_energy_over_this_in_hse06_ev": 1.97, "unpaired_electrons": 1, "carriers": "some trapped elsewhere in the film"}, {"uncorrected_energy_over_this_in_hse06_ev": 2.35, "unpaired_electrons": 1, "carriers": "some trapped elsewhere in the film"}], "unpaired_electrons_tried_in_either_method": [1], "starts": {"HSE06": 3, "r²SCAN": 27}, "largest_force_ev_per_angstrom": 0.015, "relaxed_positions_of_atoms_that_moved_over_0.15_angstrom": {"La2": [10.53, 5.55, 6.02], "La3": [8.35, 5.37, 9.43], "La4": [4.0, 1.46, 1.56], "La5": [2.72, 9.52, 6.44], "La7": [6.88, 10.47, 5.18], "La8": [8.98, 6.16, 2.39], "La9": [1.89, 6.94, 9.59], "La10": [1.81, 10.65, 11.05], "La11": [7.41, 9.8, 1.15], "La12": [11.83, 1.09, 1.26], "La13": [2.81, 2.91, 9.38], "La14": [9.1, 2.07, 7.09], "La15": [5.02, 6.85, 7.84], "La16": [2.13, 2.89, 4.73], "La17": [10.69, 10.69, 5.45], "La18": [5.66, 3.93, 4.54], "La19": [10.64, 8.52, 11.57], "O22": [8.71, 11.09, 6.43], "O24": [4.17, 0.17, 6.91], "O25": [1.91, 2.68, 7.13], "O27": [11.4, 2.24, 9.57], "O28": [1.04, 8.5, 1.77], "O29": [6.01, 4.81, 8.63], "O31": [10.41, 4.13, 8.01], "O32": [6.33, 2.73, 1.79], "O33": [4.75, 0.38, 9.55], "O34": [1.69, 0.73, 8.7], "O35": [5.98, 9.92, 2.98], "O37": [1.63, 9.19, 4.22], "O38": [9.55, 0.39, 9.0], "O40": [-0.03, 7.09, 8.06], "O41": [9.63, 8.65, 1.5], "O42": [7.32, 8.34, 6.34], "O43": [2.91, 8.55, 11.33], "O44": [4.95, 7.46, 3.42], "O45": [5.17, 2.33, 8.1], "O46": [6.88, 3.25, 6.43], "O47": [11.09, 10.38, 2.96], "O48": [11.2, 2.19, 3.31], "O49": [6.7, 0.09, 7.63], "O50": [1.06, 4.51, 9.71], "O52": [2.93, 1.25, -0.71], "O53": [9.84, 7.75, 9.35], "O56": [9.66, 1.79, 11.33], "O58": [10.74, 7.76, 3.66], "O59": [8.81, 9.69, 3.81], "O64": [11.34, 1.26, 6.74], "O65": [5.09, 0.42, 12.19], "O66": [3.3, 8.29, 8.27], "O67": [7.75, 3.76, 11.57], "O68": [4.56, 9.51, 5.02], "O72": [8.09, 9.04, 11.08], "O74": [7.78, 3.03, 8.82], "O75": [4.91, 2.76, 10.85], "O76": [8.49, 6.12, 7.21], "O77": [5.59, 8.63, 11.35], "O78": [10.82, 4.92, 3.45], "O79": [3.5, 9.42, 2.46], "O80": [0.34, 6.85, 11.48], "O81": [11.19, 11.02, 11.34], "O82": [7.45, 1.51, 3.81], "O83": [1.2, 11.44, 6.34], "O84": [10.5, 9.15, 7.23], "O85": [7.23, 6.45, 11.42], "O87": [1.72, 11.07, 2.1], "O88": [0.79, 4.17, 0.82], "O90": [8.46, 1.29, 1.25], "Si91": [10.09, 9.09, 2.99], "Si92": [1.86, 9.57, 2.66], "Si97": [6.98, 7.92, 10.79], "Si99": [1.12, 1.29, 7.3], "Si100": [10.49, 1.0, 10.11], "Si102": [10.22, 3.42, 3.68], "Si103": [7.72, 2.23, 2.43], "Si104": [4.7, 9.08, 3.49], "Si105": [8.1, 2.23, 11.66], "Si109": [5.23, 0.65, 7.96], "Si110": [5.38, 1.21, 10.82], "N111": [7.1, 1.05, 10.9]}}, {"charge": "−3", "unpaired_electrons": 0, "lowest_of_the_charges_tried_at_fermi_levels": "above 2.73 eV", "formation_energy_in_hse06_ev": 12.28, "formation_energy_in_r2scan_ev": 9.27, "correction_included_in_hse06_ev": 0.7, "bonds_of_the_added_N": "Si at 1.65, Si at 1.66, La at 2.49 Å", "unpaired_electrons_tried_in_either_method": [0], "starts": {"HSE06": 1, "r²SCAN": 16}, "largest_force_ev_per_angstrom": 0.042, "relaxed_positions_of_atoms_that_moved_over_0.15_angstrom": {"La4": [3.89, 1.44, 1.51], "La5": [2.78, 9.51, 6.44], "La7": [6.91, 10.52, 5.15], "La8": [8.93, 6.21, 2.38], "La9": [1.89, 6.95, 9.6], "La10": [1.9, 10.66, 11.06], "La11": [7.41, 10.07, 1.1], "La13": [2.75, 2.89, 9.44], "La14": [9.2, 2.1, 7.03], "La16": [2.12, 2.93, 4.71], "La17": [10.71, 10.62, 5.51], "La19": [10.63, 8.59, 11.64], "La20": [8.23, 9.58, 8.39], "O22": [8.7, 11.13, 6.46], "O24": [4.12, 0.26, 6.88], "O25": [1.97, 2.64, 7.11], "O27": [11.39, 2.27, 9.52], "O28": [1.03, 8.51, 1.83], "O30": [0.34, 9.07, 9.85], "O31": [10.37, 4.19, 8.02], "O33": [4.53, 0.41, 9.54], "O34": [1.64, 0.72, 8.73], "O35": [5.97, 10.04, 2.97], "O37": [1.6, 9.21, 4.27], "O39": [3.1, 4.2, 12.86], "O40": [-0.04, 7.12, 8.12], "O41": [9.61, 8.68, 1.58], "O44": [4.9, 7.56, 3.36], "O45": [5.21, 2.32, 8.16], "O46": [7.03, 3.26, 6.6], "O48": [11.25, 2.25, 3.37], "O49": [6.6, 0.01, 7.7], "O50": [1.04, 4.56, 9.7], "O52": [2.71, 1.31, -0.69], "O56": [9.43, 1.88, 11.06], "O58": [10.76, 7.74, 3.71], "O59": [8.85, 9.59, 4.03], "O64": [11.38, 1.3, 6.67], "O65": [4.7, 0.28, 12.12], "O66": [3.35, 8.29, 8.29], "O68": [4.6, 9.57, 5.02], "O72": [8.09, 9.11, 11.11], "O74": [7.81, 2.79, 9.0], "O75": [4.75, 2.71, 10.94], "O76": [8.51, 6.2, 7.23], "O80": [0.33, 6.9, 11.5], "O81": [11.07, 11.1, 11.41], "O83": [1.2, 11.35, 6.39], "O84": [10.44, 9.13, 7.3], "O88": [0.75, 4.23, 0.84], "Si99": [1.15, 1.27, 7.29], "Si100": [10.45, 1.03, 10.07], "Si101": [11.35, 3.88, 9.26], "Si104": [4.7, 9.18, 3.47], "Si105": [7.88, 2.34, 10.67], "Si109": [5.16, 0.64, 8.0], "Si110": [5.26, 1.14, 10.88], "N111": [6.91, 1.02, 10.88]}}]}